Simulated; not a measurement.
{"material": "amorphous SiO₂/largely crystalline HfO₂ with an oxide layer of 50% B and 50% Pa, at 3.6×10¹⁴ cations/cm²", "family": "thinner and thicker dipole layers between amorphous silica and largely crystalline hafnia", "design": {"dopant": "Pa", "codopant": "B", "share": 50, "cations": 4}, "added_cations_1e14_per_cm2": {"B": 1.81, "Pa": 1.81}, "method": "Learned potentials made this structure. NEP89 quenched the two films, and PET-MAD relaxed them, and then, with every mass set to 25 u, melted the middle of the stack at 5000 K, held it at 3200 K for 4.5 ps, cooled it to 1400 K in 9 ps and then to 100 K, and relaxed it. r²SCAN at 500 eV (PAW, Γ point, dipole correction) then relaxed it for up to 12 steps, towards 0.12 eV/Å. Atoms tagged 0 stayed where the potentials put them, and those tagged 2 moved as one body. The undoped stacks' and crystalline oxides' values were calculated beforehand in the DFT code, with the same PAW files. A threshold shift is the vacuum step of a blank, which is the same stack with a layer of HfO₂, less this stack's. The blank's layer has as many cations as this one. What HSE06 adds to the blank is taken from a blank with eight. No cell was tested for whether bonds still join the silica to the hafnia.", "check_against_measurements": "At this dose the method failed its check. With La, Al and Y, mean shifts from the blank were 0.165 V off, where predicting no shift gives 0.166, though the three came out in the measured order. From the stack with no layer, which wasn't the check's zero, they were 0.05 V off. The measured values were interpolated or scaled from other doses, and the other elements and quantities are unchecked at this one. No measured shift was compared for B. No measured shift was compared for Pa.", "limits": "There is no silicon channel, gate metal or fixed charge, and the layer was put at the interface by hand. The potentials have no explicit long-range electrostatics. PET-MAD's energies favour large dipoles more than r²SCAN's do, so it probably exaggerates differences between layers. The slab's free faces can set its gap. The melt's height is fixed by an assumed volume for each oxide, which the added thickness mostly repeats.", "note": "This is one small glass. Its step scatters from glass to glass by 0.6 to 1.2 V, depending on the layer, so only the mean of many is a prediction. A state's shares are as the DFT code divides it among the atoms, and another division would give other shares.", "zero_of_the_shifts": "The blank only adds HfO₂ to HfO₂, which should shift nothing, yet its vacuum step lies 0.21 ± 0.05 V from that of the stack with no layer, for an unknown cause. So the zero of these shifts is unsure by about that much, and those from the blank were mostly more negative than the measured ones.", "threshold_shift_of_all_cells_V": {"mean": -0.231, "standard_error": 0.065, "cells": 126, "mean_from_the_stack_with_no_layer": -0.014}, "r2SCAN": {"vacuum_step_hafnia_less_silica_eV": -1.619, "slab_gap_eV": 2.1, "highest_filled_state_shares": {"Si": 0.0, "O": 0.77, "Hf": 0.02, "Pa": 0.21, "B": 0.0}, "lowest_empty_state_shares": {"Si": 0.0, "O": 0.08, "Hf": 0.0, "Pa": 0.91, "B": 0.0}, "threshold_shift_V": 0.387, "largest_force_left_eV_per_angstrom": 0.092, "dopants": {"B": {"effective_coordination_number": 2.97, "oxygen_bond_angstrom": 1.374, "share_of_its_oxygens_on_Si": 0.67, "share_of_its_oxygens_on_Hf": 0.33}, "Pa": {"effective_coordination_number": 4.14, "oxygen_bond_angstrom": 2.108, "share_of_its_oxygens_on_Si": 0.3, "share_of_its_oxygens_on_Hf": 0.6}}, "Si_O_Si_bridges": 42, "oxygens_on_one_Si": 12, "O_O_bonds": 0}, "structure_from_the_learned_potentials": {"cell_angstrom": [10.5, 10.5, 28.0], "elements": "Si Si O O Si O Si O Si Si O O O O O O Si O O Si O O Si O O O O O Si O O O O Si O O Si Si O O Si O Si Si O O Si Si O O O O O O Si O O O O O O O Si O O Si O Si Si O O Si O O O Hf Hf O Hf Hf O Hf Hf O O O O O O Hf O O O O O O O O O Hf Hf O O O Hf Hf O O O Hf O O O O Hf O Hf O O Hf Hf O Hf Hf Hf Hf O O O O O Hf O Hf O O O O O Hf O O O Hf O O O O O Pa B Pa O O O B", "tags": "101011110001111000100001101100000001100111100011101010011100011000010001112212221112122122111221222121121112122221211122121121211122221121211122111111111111", "positions_angstrom": [[9.448, 7.75, 15.718], [3.743, 7.962, 6.21], [9.376, 3.725, 12.925], [6.683, 7.696, 8.105], [10.021, 10.388, 11.519], [1.261, 7.742, 9.592], [7.116, 9.76, 11.809], [2.702, 5.598, 9.251], [7.82, 4.75, 7.263], [2.595, 2.684, 7.54], [5.491, 1.182, 6.377], [4.027, 1.498, 13.462], [4.991, 7.142, 13.05], [8.513, 0.078, 12.082], [6.492, 9.871, 10.286], [7.615, 5.301, 8.782], [2.109, 6.927, 8.52], [10.08, 1.79, 8.376], [5.956, 6.963, 10.415], [6.416, 6.373, 8.99], [4.412, 10.348, 8.339], [3.906, 3.559, 7.859], [4.159, 0.345, 6.802], [9.778, 9.144, 10.518], [7.235, 8.188, 12.248], [9.396, 4.462, 7.1], [5.912, 2.752, 12.188], [4.53, 0.948, 10.831], [6.806, 7.455, 6.494], [1.114, 6.364, 7.388], [6.284, 1.548, 8.873], [2.072, 2.208, 8.976], [2.573, 7.153, 5.358], [4.028, 4.717, 8.98], [5.128, 5.672, 8.327], [0.179, 1.178, 10.776], [0.135, 8.83, 9.211], [6.64, 1.864, 7.308], [7.368, 5.939, 6.238], [8.14, 7.552, 16.732], [4.285, 6.006, 14.018], [10.122, 6.435, 15.034], [1.551, 2.623, 14.513], [9.496, 8.738, 6.566], [3.752, 9.564, 5.91], [1.523, 3.654, 6.866], [5.143, 1.321, 12.311], [0.789, 1.229, 9.282], [4.618, 4.232, 10.436], [0.493, 5.216, 5.17], [7.535, 5.634, 14.84], [6.892, 3.44, 7.031], [1.341, 1.585, 13.292], [9.544, 8.254, 8.127], [1.056, 6.641, 5.796], [0.582, 9.936, 12.638], [1.01, 10.167, 8.829], [2.977, 2.425, 15.314], [3.296, 7.754, 7.775], [2.926, 1.389, 6.649], [8.011, 1.134, 6.91], [0.25, 4.32, 17.067], [5.322, 4.236, 11.916], [10.473, 7.84, 5.613], [5.292, 7.533, 5.878], [9.605, 1.288, 6.882], [10.063, 10.273, 6.5], [5.4, 0.375, 9.566], [0.107, 3.94, 6.162], [7.954, 8.522, 6.024], [10.096, 2.412, 5.774], [6.233, 6.915, 12.01], [0.101, 0.365, 17.297], [8.251, 9.199, 18.943], [1.617, 4.019, 21.012], [8.336, 0.518, 22.394], [9.614, 0.489, 15.512], [4.335, 7.523, 20.819], [3.09, 0.52, 22.404], [5.751, 2.269, 21.294], [5.547, 9.232, 19.18], [1.594, 9.304, 17.641], [1.616, 2.404, 17.533], [9.587, 4.022, 20.808], [8.108, 5.814, 18.626], [9.586, 0.521, 20.812], [4.386, 2.273, 22.77], [5.633, 7.612, 17.189], [4.336, 0.524, 20.816], [0.503, 5.77, 21.294], [0.405, 2.235, 15.625], [2.619, 7.375, 17.406], [5.378, 2.143, 15.339], [9.584, 7.521, 20.809], [1.616, 7.522, 21.014], [8.109, 0.246, 16.945], [9.634, 2.272, 22.768], [7.194, 9.271, 22.818], [7.193, 5.766, 22.823], [6.796, 9.232, 17.553], [5.75, 9.27, 21.296], [0.274, 2.331, 19.059], [8.194, 4.092, 16.723], [1.943, 2.27, 22.83], [9.39, 7.39, 18.735], [9.254, 0.57, 18.76], [5.044, 5.777, 19.122], [1.944, 9.27, 22.829], [8.24, 2.29, 18.519], [3.088, 7.52, 22.406], [6.865, 0.52, 21.003], [4.336, 4.027, 20.819], [1.616, 0.52, 21.016], [2.616, 0.554, 17.285], [0.503, 2.27, 21.298], [5.513, 2.201, 19.182], [6.853, 2.159, 16.732], [8.229, 1.99, 15.16], [9.635, 9.266, 22.768], [8.339, 7.516, 22.395], [9.314, 4.162, 18.57], [7.192, 2.267, 22.817], [4.181, 0.576, 18.699], [4.244, 7.594, 18.67], [0.502, 9.269, 21.297], [6.638, 5.729, 16.582], [6.866, 4.02, 21.004], [6.092, 0.086, 12.759], [1.043, 10.323, 14.9], [0.333, 9.198, 19.2], [6.862, 7.518, 21.01], [3.088, 4.02, 22.405], [9.634, 5.767, 22.765], [8.339, 4.017, 22.393], [0.142, 5.837, 19.182], [4.222, 4.662, 13.06], [4.385, 5.771, 22.78], [5.638, 0.394, 17.253], [1.942, 5.77, 22.825], [4.398, 3.875, 18.676], [0.079, 7.907, 16.961], [5.819, 3.929, 17.27], [4.387, 9.272, 22.775], [5.748, 5.768, 21.302], [3.041, 2.306, 18.952], [9.149, 9.101, 14.927], [4.986, 5.712, 15.43], [2.785, 6.494, 14.494], [1.301, 4.22, 14.415], [9.068, 4.162, 14.68], [4.201, 2.022, 14.729], [1.649, 5.716, 16.063], [2.789, 4.258, 17.373], [6.563, 5.303, 12.123], [3.071, 9.295, 18.998], [1.089, 0.243, 13.622]]}, "structure_after_r2SCAN": {"cell_angstrom": [10.5, 10.5, 28.0], "elements": "Si Si O O Si O Si O Si Si O O O O O O Si O O Si O O Si O O O O O Si O O O O Si O O Si Si O O Si O Si Si O O Si Si O O O O O O Si O O O O O O O Si O O Si O Si Si O O Si O O O Hf Hf O Hf Hf O Hf Hf O O O O O O Hf O O O O O O O O O Hf Hf O O O Hf Hf O O O Hf O O O O Hf O Hf O O Hf Hf O Hf Hf Hf Hf O O O O O Hf O Hf O O O O O Hf O O O Hf O O O O O Pa B Pa O O O B", "tags": "101011110001111000100001101100000001100111100011101010011100011000010001112212221112122122111221222121121112122221211122121121211122221121211122111111111111", "positions_angstrom": [[8.882, 8.05, 15.632], [3.743, 7.962, 6.21], [9.029, 3.894, 12.936], [6.683, 7.696, 8.105], [9.958, 10.362, 11.548], [1.264, 7.742, 9.594], [6.994, 9.803, 11.847], [2.704, 5.601, 9.246], [7.82, 4.75, 7.263], [2.595, 2.684, 7.54], [5.491, 1.182, 6.377], [3.742, 1.483, 13.351], [4.67, 7.232, 12.872], [8.422, 0.089, 12.04], [6.407, 9.878, 10.316], [7.615, 5.301, 8.782], [2.109, 6.927, 8.52], [10.08, 1.79, 8.376], [5.963, 6.966, 10.41], [6.416, 6.373, 8.99], [4.412, 10.348, 8.339], [3.906, 3.559, 7.859], [4.159, 0.345, 6.802], [9.786, 9.109, 10.551], [7.037, 8.239, 12.34], [9.396, 4.462, 7.1], [5.7, 2.812, 12.28], [4.464, 0.998, 10.788], [6.806, 7.455, 6.494], [1.114, 6.364, 7.388], [6.284, 1.548, 8.873], [2.072, 2.208, 8.976], [2.573, 7.153, 5.358], [4.028, 4.717, 8.98], [5.128, 5.672, 8.327], [0.179, 1.122, 10.795], [0.129, 8.822, 9.225], [6.64, 1.864, 7.308], [7.368, 5.939, 6.238], [7.536, 7.887, 16.603], [3.903, 6.15, 13.855], [9.679, 6.742, 15.026], [1.145, 2.807, 14.463], [9.496, 8.738, 6.566], [3.752, 9.564, 5.91], [1.523, 3.654, 6.866], [4.972, 1.36, 12.302], [0.784, 1.222, 9.292], [4.573, 4.229, 10.433], [0.493, 5.216, 5.17], [7.149, 5.955, 14.794], [6.892, 3.44, 7.031], [0.91, 1.596, 13.406], [9.544, 8.254, 8.127], [1.056, 6.641, 5.796], [0.395, 9.906, 12.789], [0.995, 10.162, 8.835], [2.649, 2.693, 15.062], [3.296, 7.754, 7.775], [2.926, 1.389, 6.649], [8.011, 1.134, 6.91], [-0.356, 4.547, 17.014], [5.135, 4.288, 11.956], [10.473, 7.84, 5.613], [5.292, 7.533, 5.878], [9.605, 1.288, 6.882], [10.063, 10.273, 6.5], [5.367, 0.4, 9.563], [0.107, 3.94, 6.162], [7.954, 8.522, 6.024], [10.096, 2.412, 5.774], [6.046, 6.973, 12.021], [-0.553, 0.772, 17.263], [7.522, 9.51, 18.867], [0.879, 4.352, 20.941], [7.598, 0.851, 22.322], [9.049, 0.767, 15.438], [3.597, 7.857, 20.747], [2.352, 0.853, 22.332], [5.012, 2.603, 21.222], [4.832, 9.568, 19.086], [0.93, 9.701, 17.444], [0.878, 2.773, 17.537], [8.849, 4.356, 20.736], [7.445, 6.143, 18.474], [8.848, 0.854, 20.74], [3.648, 2.607, 22.698], [5.028, 7.889, 17.148], [3.597, 0.857, 20.744], [-0.235, 6.103, 21.222], [-0.006, 2.435, 15.562], [2.024, 7.701, 17.165], [5.009, 2.448, 15.134], [8.846, 7.855, 20.737], [0.878, 7.855, 20.942], [7.49, 0.51, 16.79], [8.896, 2.606, 22.696], [6.456, 9.604, 22.746], [6.455, 6.099, 22.751], [6.106, 9.566, 17.452], [5.012, 9.603, 21.224], [-0.442, 2.667, 19.045], [7.577, 4.346, 16.644], [1.205, 2.604, 22.758], [8.736, 7.739, 18.646], [8.562, 0.838, 18.7], [4.31, 6.111, 19.07], [1.206, 9.604, 22.757], [7.572, 2.565, 18.449], [2.35, 7.854, 22.334], [6.127, 0.853, 20.931], [3.598, 4.361, 20.747], [0.877, 0.854, 20.944], [1.965, 0.97, 17.221], [-0.235, 2.603, 21.226], [4.805, 2.535, 19.143], [6.319, 2.492, 16.629], [7.806, 2.318, 15.101], [8.897, 9.6, 22.697], [7.601, 7.85, 22.323], [8.664, 4.475, 18.478], [6.454, 2.601, 22.745], [3.497, 0.933, 18.617], [3.575, 7.93, 18.564], [-0.236, 9.603, 21.225], [6.154, 6.023, 16.5], [6.128, 4.354, 20.932], [5.977, 0.175, 12.776], [0.612, 10.367, 15.107], [-0.367, 9.565, 19.096], [6.124, 7.851, 20.938], [2.35, 4.353, 22.333], [8.896, 6.101, 22.694], [7.6, 4.351, 22.321], [-0.557, 6.166, 19.105], [3.935, 4.745, 12.984], [3.647, 6.104, 22.708], [5.002, 0.768, 17.206], [1.204, 6.104, 22.753], [3.761, 4.212, 18.581], [-0.578, 8.282, 16.924], [5.227, 4.229, 17.227], [3.649, 9.606, 22.703], [5.01, 6.101, 21.23], [2.352, 2.706, 18.883], [8.636, 9.39, 14.795], [4.551, 5.972, 15.307], [2.377, 6.616, 14.262], [0.849, 4.418, 14.408], [8.648, 4.444, 14.635], [3.838, 2.216, 14.53], [1.217, 6.025, 15.907], [2.207, 4.604, 17.182], [6.35, 5.363, 12.233], [2.373, 9.617, 18.822], [0.745, 0.251, 13.808]]}, "run_times": ["melt and quench of 2 cells with the learned potential PET-MAD, 64 runs (156 atoms): 2,902 to 4,770 s each on 4 vCPUs (AMD EPYC).", "r²SCAN relaxation, 127 runs (156 atoms): 248 to 3,036 s each on 16 vCPUs (AMD EPYC, Intel Xeon).", "HSE06 single point, 4 runs (156 atoms): 382 to 562 s each on 16 vCPUs (AMD EPYC)."]}